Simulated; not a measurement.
{"formula": "NaCoS2", "space_group": "P-3m1", "property": "refractive index and optical absorption", "method": {"name": "r²SCAN by independent particles, moved to HSE06's gap, without excitons, local fields, phonons or spin–orbit coupling", "program": "dft"}, "notes": ["The onsets share the error of HSE06's gap. In our tests on eight compounds of Cr, Fe, Co or Ni without moments, HSE06's gap was always wider than the measured one, by 0.5 to 2.3 eV, about as much as it lay above plain r²SCAN's.", "Coordinates of k are in the reciprocal axes of the conventional cell.", "The remaining notes are on the crystal's structure and ground state.", "The gap in r²SCAN is typically 20 to 30% too narrow, by our tests."], "caution": "Some of these results are doubtful; see the notes after them.", "structure": {"cell": {"a": 3.425, "c": 6.354}, "sites": [["Na", "1a", 0, 0, 0], ["Co", "1b", 0, 0, 0.5], ["S", "2d", "1/3", "2/3", 0.3179]], "relaxed_in": "r²SCAN", "starting_structure": "a calculated one, made by putting other elements into a structure from the Materials Project or the Crystallography Open Database and relaxing it with the learned potential PET-OMat"}, "values": {"refractive_index_at_long_wavelengths": 2.84, "electronic_permittivity": 8.09, "refractive_index_at_589_nm": 3.27, "refractive_index_at_589_nm_by_polarisation": {"across c": 3.48, "along c": 2.79}, "birefringence_at_long_wavelengths": 0.496, "birefringence_at_589_nm": 0.694, "abbe_number": null, "onset_of_direct_absorption_at_1_per_μm_eV": 2.6, "onset_above_band_gap_eV": 0.57, "onset_of_direct_absorption_at_10_per_μm_eV": 2.7, "direct_absorption_at_589_nm_per_μm": 0, "efficiency_of_an_ideal_solar_cell_0.5_μm_thick_by_direct_absorption_percent": 7.8}, "ground_state": {"method": "r²SCAN", "program": "dft", "energy_above_hull_meV_per_atom": 0, "magnetic_order": "none"}, "notes_on_the_results": {"notes": ["The shift to HSE06's gap, of 1.21 eV, is probably set by d or f levels. It would then be false for the other transitions, and this spectrum far from the real one.", "Every transition is moved up by 1.21 eV, which makes the least direct gap 2.60 eV, as in HSE06. The band gap in HSE06 is 2.03 eV, and without phonons nothing is absorbed between the two.", "The transition across r²SCAN's least direct gap, at a point near k = (0.23, 0.01, 0.33), is weak: its Kane energy 2|p|²/m is 0.19 eV, as a mean over polarisations (0.00 across c and 0.57 along c). The first transition at that point whose mean Kane energy is 1 eV or more lies 0.81 eV higher. But absorption is strong just above that gap, so the transition across the least direct gap doesn't describe the edge.", "The polarisations' onsets lie close together: their spread, from where one reaches 1 per μm to where all do, is 0.05 eV.", "Up to 10 eV, the mean ε₂, smoothed by 0.1 eV, has peaks of 15 at 3.8 eV, 7.0 at 5.4 eV and 6.3 at 7.1 eV.", "The mean index rises by 0.6671 from 656 to 486 nm, for an Abbe number of 3.4, which doesn't count, since the crystal absorbs at or near those wavelengths.", "Sunlight (AM1.5G) offers 13.9 mA/cm² above the band gap of 2.03 eV, of which a film 500 nm thick on a mirror, with no reflection at its front, absorbs 4.9 by direct transitions. With only the radiative loss of a perfect absorber with that gap, a film's efficiency would be 7.8%. With so indirect a gap a real film also absorbs with a phonon's help, as silicon does, and could be far more efficient.", "If this gap lies between the filled and the empty d levels of Co, HSE06 may overstate it, since in pyrite it sets such levels over 1 eV farther apart than GW does (Zhang and Jiang, 2021, Front. Chem. 9, 747972). The onsets would then be too high, and the index too low."], "on_the_method": {"known_error": "In our test on pyrite, in which so large a shift was set by d levels, this method put the edge of absorption over 1 eV too high."}}, "run_times": {"this_property": ["HSE06 single point with band energies (4 atoms, 243 k-points, bands at 7 k-points): 18 s on 16 vCPUs (Intel Xeon).", "r²SCAN single point with independent-particle optics (4 atoms, 320 k-points, 39 bands, k·p interpolation between the k-points): 14 s on 4 vCPUs (AMD EPYC).", "r²SCAN single point with independent-particle optics (4 atoms, 320 k-points, 1 k-point for the optics, 12 empty bands): 5 s on 4 vCPUs (AMD EPYC).", "Together these used 6.1 vCPU-minutes."]}}